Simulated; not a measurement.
{"formula": "ZrTiO4", "space_group": "P2/c", "property": "point defect", "of": {"defect": "Nb on Ti's site"}, "method": {"name": "HSE06 supercell at one k-point, with the atoms held where r²SCAN left them after a search in PBEsol, and corrected for its size", "program": "VASP 6.6.1, with our DFT code for the band gap and the permittivities, and pydefect 0.10.1 for the correction"}, "notes": ["Charges from +1 to −1 were calculated, in a supercell of 96 atoms whose images lie 10.4 Å apart. There, at one mean-value k-point, away from Γ, VASP relaxed ten defect structures with PBEsol, and then, with r²SCAN, the best at each charge that the defect held. A relaxation stops, often at its first step in the second functional, once it is predicted to gain under 4 meV more in the first or 8 meV in the second, and that gain is counted. One that runs out of steps may have up to 50 meV left. The size correction (after Kumagai and Oba) uses a static permittivity of 20 to 43 by axis.", "Only the nearest neighbours are listed, so longer bonds may be left out.", "In such a compound of Ti, HSE06's gap may be too wide as well as too narrow, and the levels' depths err with it.", "The remaining notes are on the crystal's structure and ground state.", "In a wide-gap oxide of Ti, V, Nb, Ta, Mo or W, the gap in r²SCAN is typically 0 to 15% below the measured edge of absorption, by our tests."], "caution": "Some of these results are doubtful; see the notes after them.", "structure": {"cell": {"a": 4.901, "b": 5.186, "c": 5.047, "beta": 97.34}, "sites": [["Zr", "2e", 0, 0.237, 0.25], ["Ti", "2f", 0.5, 0.6948, 0.25], ["O", "4g", 0.239, 0.0776, 0.5915], ["O", "4g", 0.2558, 0.4355, 0.9941]], "relaxed_in": "r²SCAN", "starting_structure": "a calculated one from the Alexandria database"}, "values": {"host_band_gap_eV": 4.74, "stable_charges": [1, 0], "further_charges_may_be_stable": true, "transition_levels": [{"charges": "+1/0", "above_valence_band_eV": 3.85, "below_conduction_band_eV": 0.89}]}, "ground_state": {"method": "r²SCAN", "program": "our DFT code", "energy_above_hull_meV_per_atom": 5, "magnetic_order": "none"}, "notes_on_the_results": {"notes": ["VASP then ran HSE06 on two of the defect's structures and on the perfect cell, with the atoms held. Those are the states that were stable in r²SCAN or might become so, with any other spin that lay lowest in PBEsol but that neither of the two could hold, and the hybrid hasn't tested any other charge. The valence-band top is the perfect cell's highest level, moved by r²SCAN's step from its k-point to the true top, and the gap of 4.7 eV is HSE06's by our DFT code.", "As the Fermi level rises through the gap, the defect's charge goes from +1 to 0. (+1/0) lies 3.85 eV above the valence-band top and 0.89 eV below the conduction-band bottom. No negative state was found to be stable in the gap.", "Counting from the valence-band top, the study from r²SCAN's energies, in the same gap, has (+1/0) at 3.91 eV.", "At a charge of +1, it has 6 O at 1.89 to 2.15 Å, where Ti had 6 O at 1.85 to 2.12 Å. At a charge of 0, with one unpaired electron and 86% of the atoms' spin on one Nb, it has 6 O at 1.94 to 2.22 Å, where Ti had 6 O at 1.85 to 2.12 Å.", "Where Nb has a partly filled d or f shell, its levels are less sure, since its structures and spins come from semilocal functionals, and a hybrid too can misplace such a shell. At a charge of −1 the extra electrons spread widely from each of the search's usual starting structures that settled in PBEsol, whose conduction band lies too low. So four distorted starting structures were relaxed again at a k-point where that band lies 0.11 eV higher. None gave a settled structure with those electrons localised in the gap. A DX centre isn't ruled out."], "on_the_method": {"known_error": "Twenty donors' levels were 0.13 eV from measured ones on average, but the eight deeper than 0.1 eV were 0.3 off and the worst 1.2."}}, "run_times": {"this_property": ["Our DFT code, r²SCAN single point (12 atoms, 90 k-points): 8 s on 4 vCPUs (AMD EPYC).", "Our DFT code, HSE06 single point with band energies (12 atoms, 40 k-points, bands at 6 k-points): 50 s on 16 vCPUs (AMD EPYC).", "Our DFT code, r²SCAN single point with band energies (12 atoms, 160 k-points, bands at 4 k-points): 12 s on 4 vCPUs (AMD EPYC).", "Our DFT code, r²SCAN DFPT Γ-point phonons, permittivity and Born charges with their ground state (12 atoms, 90 k-points, further k-points of its own for the field's response): 20 s on 16 vCPUs (AMD EPYC).", "pydefect, finite-size charge corrections, 10 runs: 2 to 4 s each on 4 vCPUs, summing to 27 s.", "Its runs, timed or not, include those on the perfect crystal, and the semilocal search for the defect's structures."]}}